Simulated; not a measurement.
{"material": "amorphous SiO₂/largely crystalline HfO₂ with an oxide layer of Ac, at 3.6×10¹⁴ cations/cm²", "family": "thinner and thicker dipole layers between amorphous silica and largely crystalline hafnia", "design": {"dopant": "Ac", "codopant": null, "share": 50, "cations": 4}, "added_cations_1e14_per_cm2": {"Ac": 3.63}, "method": "Learned potentials made this structure. NEP89 quenched the two films, and PET-MAD relaxed them, and then, with every mass set to 25 u, melted the middle of the stack at 5000 K, held it at 3200 K for 4.5 ps, cooled it to 1400 K in 9 ps and then to 100 K, and relaxed it. r²SCAN at 500 eV (PAW, Γ point, dipole correction) then relaxed it for up to 12 steps, towards 0.12 eV/Å. Atoms tagged 0 stayed where the potentials put them, and those tagged 2 moved as one body. The undoped stacks' and crystalline oxides' values were calculated beforehand in the DFT code, with the same PAW files. A threshold shift is the vacuum step of a blank, which is the same stack with a layer of HfO₂, less this stack's. The blank's layer has as many cations as this one. What HSE06 adds to the blank is taken from a blank with eight. No cell was tested for whether bonds still join the silica to the hafnia.", "check_against_measurements": "At this dose the method failed its check. With La, Al and Y, mean shifts from the blank were 0.165 V off, where predicting no shift gives 0.166, though the three came out in the measured order. From the stack with no layer, which wasn't the check's zero, they were 0.05 V off. The measured values were interpolated or scaled from other doses, and the other elements and quantities are unchecked at this one. No measured shift was compared for Ac.", "limits": "There is no silicon channel, gate metal or fixed charge, and the layer was put at the interface by hand. The potentials have no explicit long-range electrostatics. PET-MAD's energies favour large dipoles more than r²SCAN's do, so it probably exaggerates differences between layers. The slab's free faces can set its gap. The melt's height is fixed by an assumed volume for each oxide, which the added thickness mostly repeats.", "note": "This is one small glass. Its step scatters from glass to glass by 0.6 to 1.2 V, depending on the layer, so only the mean of many is a prediction. A state's shares are as the DFT code divides it among the atoms, and another division would give other shares.", "zero_of_the_shifts": "The blank only adds HfO₂ to HfO₂, which should shift nothing, yet its vacuum step lies 0.21 ± 0.05 V from that of the stack with no layer, for an unknown cause. So the zero of these shifts is unsure by about that much, and those from the blank were mostly more negative than the measured ones.", "threshold_shift_of_all_cells_V": {"mean": -0.321, "standard_error": 0.074, "cells": 128, "mean_from_the_stack_with_no_layer": -0.108}, "r2SCAN": {"vacuum_step_hafnia_less_silica_eV": -0.142, "slab_gap_eV": 3.947, "highest_filled_state_shares": {"Si": 0.0, "O": 0.95, "Hf": 0.05, "Ac": 0.0}, "lowest_empty_state_shares": {"Si": 0.01, "O": 0.48, "Hf": 0.49, "Ac": 0.02}, "threshold_shift_V": -1.26, "largest_force_left_eV_per_angstrom": 0.079, "dopants": {"Ac": {"effective_coordination_number": 6.34, "oxygen_bond_angstrom": 2.566, "share_of_its_oxygens_on_Si": 0.6, "share_of_its_oxygens_on_Hf": 0.65}}, "Si_O_Si_bridges": 39, "oxygens_on_one_Si": 17, "O_O_bonds": 0}, "structure_from_the_learned_potentials": {"cell_angstrom": [10.5, 10.5, 28.0], "elements": "Si O O Si Si Si Si O O Si Si O Si O O O O O O Si O O Si O O O O Si O Si O Si O O O O O O Si O O O Si O Si O Si Si O Si O Si Si O O Si O O O O O O O Si O Si O O O O O O O O O Hf Hf Hf O O O Hf O Hf O Hf O Hf Hf Hf O O O Hf O O Hf Hf O O Hf Hf O O O Hf O O Hf O O Hf O O O O O Hf Hf O O Hf O O Hf O O Hf Hf O O O O O O O O O O O Hf O O O Ac Ac O O O O O Ac Ac O", "tags": "0001100000110101011101100110010111110111010011111000110111100100101010101212122222122221221121121121212111221112112121221122122221112112112111221111111111", "positions_angstrom": [[0.76, 0.581, 5.809], [4.452, 4.374, 7.975], [8.65, 3.185, 6.698], [4.721, 4.838, 11.773], [8.987, 4.451, 10.456], [4.683, 7.5, 6.508], [5.706, 1.906, 5.901], [0.191, 9.733, 6.515], [2.17, 0.05, 5.156], [8.631, 1.666, 6.109], [5.408, 9.112, 10.615], [4.086, 8.111, 10.454], [9.533, 9.768, 7.658], [9.284, 4.864, 14.303], [4.379, 6.017, 5.895], [10.07, 4.195, 11.629], [1.183, 1.844, 6.734], [3.18, 1.906, 12.237], [7.799, 3.345, 10.715], [8.722, 10.112, 15.564], [5.341, 3.475, 5.636], [5.567, 10.037, 9.282], [6.955, 6.658, 10.531], [3.704, 10.429, 7.411], [3.813, 7.754, 7.864], [5.674, 1.858, 11.098], [8.319, 5.891, 10.907], [9.352, 4.511, 7.302], [2.787, 3.875, 5.998], [10.484, 4.688, 13.184], [4.206, 8.718, 5.518], [5.431, 6.004, 15.936], [10.156, 9.806, 9.149], [7.399, 1.883, 13.045], [7.491, 9.94, 14.518], [9.764, 0.762, 14.93], [7.197, 1.58, 5.358], [8.169, 0.217, 16.948], [3.261, 4.354, 9.064], [5.607, 5.901, 10.992], [8.646, 0.603, 7.351], [3.973, 3.784, 10.531], [1.56, 3.396, 6.945], [2.054, 3.38, 8.49], [3.115, 7.479, 9.278], [0.701, 6.184, 12.968], [10.465, 7.696, 12.857], [4.068, 2.054, 10.953], [1.666, 8.134, 9.406], [7.62, 7.162, 7.657], [9.89, 1.242, 5.115], [4.726, 0.668, 8.441], [6.803, 2.754, 11.847], [5.821, 3.907, 12.539], [8.622, 8.436, 7.654], [0.647, 9.117, 10.238], [6.899, 6.604, 8.951], [3.75, 1.413, 9.518], [3.581, 5.368, 12.687], [9.582, 4.357, 8.898], [0.354, 4.46, 6.666], [9.091, 7.552, 13.653], [4.675, 0.869, 5.181], [4.265, 4.461, 6.35], [1.425, 10.243, 11.041], [3.661, 10.243, 5.786], [2.89, 5.862, 9.5], [8.454, 5.859, 7.073], [6.871, 5.961, 15.164], [5.608, 1.663, 7.518], [5.166, 9.906, 11.971], [6.298, 7.531, 6.77], [9.233, 2.904, 16.855], [6.589, 1.567, 22.882], [4.129, 6.46, 15.109], [5.15, 1.566, 21.357], [4.743, 3.363, 18.309], [10.406, 5.061, 21.352], [6.263, 10.315, 21.07], [9.033, 5.06, 22.821], [3.737, 6.821, 20.877], [10.401, 1.565, 21.354], [5.12, 4.416, 16.278], [5.148, 8.567, 21.362], [3.735, 10.319, 20.874], [7.736, 10.314, 22.454], [8.995, 3.306, 20.869], [3.873, 6.724, 18.774], [7.739, 6.814, 22.455], [7.739, 3.311, 22.452], [5.312, 10.273, 17.014], [7.629, 8.915, 18.876], [3.777, 8.571, 22.834], [8.894, 6.64, 15.483], [5.446, 6.91, 17.303], [8.989, 6.816, 20.87], [1.095, 5.176, 17.793], [6.136, 10.405, 18.73], [1.337, 8.566, 22.882], [10.196, 4.707, 19.073], [2.486, 6.816, 22.459], [0.38, 1.793, 16.418], [6.272, 3.314, 21.061], [3.761, 2.207, 16.993], [6.802, 3.399, 17.911], [8.608, 3.022, 18.819], [1.022, 3.313, 21.061], [6.594, 5.062, 22.882], [9.262, 10.368, 18.731], [8.156, 6.402, 17.419], [1.053, 8.726, 13.515], [2.488, 3.313, 22.456], [4.334, 9.75, 14.412], [2.501, 9.225, 16.474], [1.015, 6.815, 21.068], [1.996, 7.097, 18.227], [1.013, 10.317, 21.068], [6.993, 7.045, 18.81], [2.484, 10.317, 22.458], [9.029, 8.566, 22.825], [0.387, 0.056, 17.349], [0.812, 8.478, 17.227], [3.779, 1.566, 22.831], [3.744, 3.312, 20.873], [3.698, 0.289, 16.069], [6.264, 6.816, 21.071], [1.342, 5.063, 22.882], [10.4, 8.566, 21.354], [5.155, 5.063, 21.358], [3.1, 4.825, 18.311], [5.397, 5.335, 19.272], [7.667, 1.222, 19.144], [8.985, 10.316, 20.868], [5.156, 8.391, 19.263], [5.07, 1.585, 19.254], [6.589, 8.565, 22.885], [1.329, 3.626, 16.561], [10.408, 8.691, 19.06], [1.336, 1.569, 22.883], [5.175, 1.745, 14.737], [5.928, 0.269, 13.672], [0.981, 3.506, 13.62], [3.782, 5.064, 22.827], [9.029, 1.56, 22.827], [3.273, 7.823, 13.447], [7.262, 3.246, 15.485], [0.266, 6.495, 16.407], [10.306, 8.155, 11.284], [9.462, 8.686, 15.986], [10.168, 1.68, 19.173], [1.989, 1.325, 15.116], [0.94, 0.968, 12.946], [3.18, 3.569, 14.854], [6.747, 8.209, 10.92]]}, "structure_after_r2SCAN": {"cell_angstrom": [10.5, 10.5, 28.0], "elements": "Si O O Si Si Si Si O O Si Si O Si O O O O O O Si O O Si O O O O Si O Si O Si O O O O O O Si O O O Si O Si O Si Si O Si O Si Si O O Si O O O O O O O Si O Si O O O O O O O O O Hf Hf Hf O O O Hf O Hf O Hf O Hf Hf Hf O O O Hf O O Hf Hf O O Hf Hf O O O Hf O O Hf O O Hf O O O O O Hf Hf O O Hf O O Hf O O Hf Hf O O O O O O O O O O O Hf O O O Ac Ac O O O O O Ac Ac O", "tags": "0001100000110101011101100110010111110111010011111000110111100100101010101212122222122221221121121121212111221112112121221122122221112112112111221111111111", "positions_angstrom": [[0.76, 0.581, 5.809], [4.452, 4.374, 7.975], [8.65, 3.185, 6.698], [4.771, 4.825, 11.754], [9.081, 4.514, 10.464], [4.683, 7.5, 6.508], [5.706, 1.906, 5.901], [0.191, 9.733, 6.515], [2.17, 0.05, 5.156], [8.631, 1.666, 6.109], [5.451, 9.133, 10.562], [4.14, 8.124, 10.436], [9.533, 9.768, 7.658], [9.61, 4.805, 14.218], [4.379, 6.017, 5.895], [10.245, 4.26, 11.544], [1.183, 1.844, 6.734], [3.424, 1.889, 12.268], [7.916, 3.414, 10.738], [8.998, 10.039, 15.525], [5.341, 3.475, 5.636], [5.599, 10.002, 9.185], [7.011, 6.67, 10.536], [3.704, 10.429, 7.411], [3.813, 7.754, 7.864], [5.804, 1.973, 10.804], [8.407, 5.952, 10.889], [9.352, 4.511, 7.302], [2.787, 3.875, 5.998], [10.779, 4.708, 13.063], [4.206, 8.718, 5.518], [5.806, 5.77, 15.856], [10.168, 9.839, 9.123], [7.478, 1.812, 12.883], [7.812, 9.9, 14.43], [9.992, 0.776, 15.014], [7.197, 1.58, 5.358], [8.358, 0.065, 16.933], [3.26, 4.362, 9.073], [5.697, 5.851, 10.978], [8.646, 0.603, 7.351], [3.979, 3.789, 10.513], [1.56, 3.396, 6.945], [2.054, 3.38, 8.49], [3.14, 7.495, 9.293], [0.881, 6.251, 12.851], [10.564, 7.73, 12.751], [4.188, 2.051, 10.911], [1.705, 8.182, 9.362], [7.62, 7.162, 7.657], [9.89, 1.242, 5.115], [4.726, 0.668, 8.441], [6.862, 2.745, 11.748], [5.836, 3.825, 12.505], [8.622, 8.436, 7.654], [0.698, 9.173, 10.196], [6.914, 6.613, 8.954], [3.746, 1.389, 9.516], [3.659, 5.366, 12.684], [9.582, 4.357, 8.898], [0.354, 4.46, 6.666], [9.209, 7.49, 13.557], [4.675, 0.869, 5.181], [4.265, 4.461, 6.35], [1.453, 10.33, 10.955], [3.661, 10.243, 5.786], [2.896, 5.875, 9.492], [8.454, 5.859, 7.073], [7.218, 5.786, 15.048], [5.608, 1.663, 7.518], [5.31, 10.093, 11.814], [6.298, 7.531, 6.77], [9.638, 2.861, 16.768], [7.197, 1.422, 22.716], [4.413, 6.12, 15.14], [5.759, 1.421, 21.19], [5.166, 3.187, 18.204], [11.014, 4.917, 21.186], [6.871, 10.17, 20.903], [9.642, 4.916, 22.654], [4.345, 6.677, 20.711], [11.009, 1.421, 21.187], [5.569, 4.178, 16.22], [5.757, 8.423, 21.196], [4.343, 10.174, 20.708], [8.344, 10.17, 22.288], [9.604, 3.161, 20.703], [4.359, 6.592, 18.626], [8.347, 6.669, 22.288], [8.348, 3.166, 22.286], [5.528, 10.034, 16.984], [8.156, 8.744, 18.756], [4.386, 8.426, 22.668], [9.212, 6.537, 15.362], [5.895, 6.754, 17.162], [9.597, 6.671, 20.704], [1.585, 5.128, 17.649], [6.664, 10.254, 18.506], [1.945, 8.422, 22.715], [10.784, 4.653, 18.98], [3.094, 6.671, 22.293], [0.791, 1.73, 16.542], [6.88, 3.17, 20.895], [4.09, 2.033, 16.98], [7.234, 3.181, 17.807], [9.02, 2.869, 18.709], [1.631, 3.169, 20.895], [7.203, 4.917, 22.716], [9.738, 10.179, 18.609], [8.6, 6.202, 17.301], [1.089, 8.802, 13.414], [3.096, 3.169, 22.289], [4.737, 9.536, 14.332], [2.79, 8.997, 16.025], [1.624, 6.671, 20.902], [2.525, 7.043, 18.002], [1.622, 10.172, 20.902], [7.452, 6.893, 18.677], [3.092, 10.172, 22.292], [9.638, 8.421, 22.659], [0.757, -0.175, 17.17], [1.203, 8.325, 17.037], [4.387, 1.422, 22.664], [4.352, 3.168, 20.707], [4.059, 0.194, 15.922], [6.872, 6.672, 20.905], [1.951, 4.918, 22.715], [11.008, 8.422, 21.188], [5.763, 4.918, 21.192], [3.56, 4.726, 18.24], [5.931, 5.199, 19.123], [8.232, 1.089, 19.123], [9.594, 10.172, 20.701], [5.708, 8.245, 19.112], [5.637, 1.414, 19.103], [7.198, 8.42, 22.718], [1.746, 3.56, 16.471], [10.926, 8.534, 18.947], [1.945, 1.424, 22.717], [5.406, 1.519, 14.703], [6.202, 0.127, 13.562], [1.301, 3.546, 13.465], [4.391, 4.92, 22.66], [9.637, 1.416, 22.661], [3.266, 7.71, 13.815], [7.712, 3.1, 15.364], [0.68, 6.424, 16.218], [10.343, 8.187, 11.194], [9.725, 8.596, 15.922], [10.73, 1.583, 18.828], [2.282, 1.234, 15.118], [1.11, 0.957, 12.966], [3.546, 3.454, 14.723], [6.777, 8.219, 10.917]]}, "run_times": ["melt and quench of 2 cells with the learned potential PET-MAD, 64 runs (154 atoms): 1,925 to 4,629 s each on 4 vCPUs (AMD EPYC, Intel Xeon).", "r²SCAN relaxation, 128 runs (154 atoms): 229 to 1,231 s each on 16 vCPUs (AMD EPYC, Intel Xeon).", "HSE06 single point, 4 runs (154 atoms): 626 to 1,275 s each on 16 vCPUs (AMD EPYC)."]}